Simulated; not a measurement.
{"formula": "Y3CuSiSe7", "space_group": "P6_3", "property": "elastic stiffness", "method": {"name": "r²SCAN, from the stresses under strains of about 1% with the atoms relaxed, at 0 K", "program": "dft", "known_error": "In our tests of r²SCAN on semiconductors and insulators without moments, the bulk modulus was typically 6% from the measured one (167 crystals), and the shear modulus 4%, mostly too high (57)."}, "notes": ["The constants are the independent ones, in Voigt's notation, with x along a and y in the plane of a and b.", "The first three moduli are a polycrystal's, as Hill's means of Reuss's and Voigt's bounds, and they give the sound speeds and the Debye temperature. The hydrostatic bulk modulus is a single crystal's, in the limit of zero pressure. The minimum conductivity is Cahill's estimate of what vibrations alone would carry in the same solid fully disordered, at high temperature, and isn't the crystal's.", "An elastically stable crystal can still have unstable vibrations.", "The remaining notes are on the crystal's structure and ground state.", "r²SCAN puts Cu's and Ag's filled d levels too high, so such a compound's gap is typically 0.6 to 1.1 eV too narrow, and can close."], "structure": {"cell": {"a": 10.311, "c": 6.033}, "sites": [["Y", "6c", 0.1344, 0.3565, 0], ["Cu", "2a", 0, 0, 0.4474], ["Si", "2b", "1/3", "2/3", 0.5906], ["Se", "2b", "1/3", "2/3", 0.2169], ["Se", "6c", 0.1002, 0.26, 0.4642], ["Se", "6c", 0.1013, 0.5784, 0.7429]], "relaxed_in": "r²SCAN", "starting_structure": "a calculated one from the Materials Project"}, "values": {"bulk_modulus_GPa": 59.6, "shear_modulus_GPa": 29.1, "young_modulus_GPa": 75.1, "poisson_ratio": 0.29, "elastically_stable": true, "elastic_constants_GPa": {"C11": 111, "C12": 37.9, "C13": 46.4, "C33": 67.0, "C44": 32.3}, "density_g_per_cm3": 5.45, "hydrostatic_bulk_modulus_GPa": 58.2, "bulk_modulus_bounds_GPa": [58.2, 61.1], "shear_modulus_bounds_GPa": [27.5, 30.7], "universal_anisotropy_index": 0.63, "bulk_over_shear_modulus": 2.05, "young_moduli_along_x_y_z_GPa": [78.0, 78.0, 38.0], "linear_compressibilities_along_x_y_z_per_TPa": [3.65, 3.65, 9.87], "longitudinal_sound_speed_km_per_s": 4.25, "transverse_sound_speed_km_per_s": 2.31, "mean_sound_speed_km_per_s": 2.58, "debye_temperature_K": 269, "minimum_lattice_thermal_conductivity_W_per_m_K": 0.61}, "measured": ["Measured: density 5.565 g/cm³ (hexagonal, calculated from X-ray cell)."], "ground_state": {"method": "r²SCAN", "program": "dft", "energy_above_hull_meV_per_atom": 0, "magnetic_order": "none"}, "run_times": {"this_property": ["r²SCAN relaxation in a fixed cell for the elastic constants, 5 runs (24 atoms, 45 k-points): from 42 s (4 steps) to 2.1 min (5 steps) on 16 vCPUs (AMD EPYC), summing to 5.9 min."]}}